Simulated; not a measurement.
{"series": "The residual resistivity of Al3Ti (D022) with Ti on sites of Al", "what_changes": "their number", "about": "These values are gathered from the members' own records, and the series may have further members that aren't given here. A pair of members is compared in the methods that have both. The methods disagree on it if two put it in opposite orders, each by more than any stated margin, and it's otherwise too close to tell if one is within that margin. Signs are counted likewise. A percentage is null where the mean size is within the margin. Agreement between methods doesn't show that they're right.", "quantities": [{"quantity": "the residual resistivity, in µΩ·cm", "methods_and_checks": ["The Kubo–Greenwood formula on plane-wave DFT in VASP, with our own extrapolation from an added scattering rate η to none, in three random supercells of about 200 sites, with their atoms at rest after relaxations by a learned potential and then PBEsol. The cells' scatter leaves a value unsure by several per cent or more, in all the methods alike, so close members' order is unsure. We didn't calculate whether a crystal would hold so much disorder. We compared about 680 of our results with about 3 defects for each 100 sites, in PBEsol, with the dilute limit by another method and program, which they needn't match exactly. In hosts with ample carriers, about 530 defects with no spin gave a median of 0.99 times that limit, with four fifths between 0.78 and 1.22 times, and all between 0.3 and 2.5. Another 70 weak scatterers, whose limit is under 5 µΩ·cm, gave 0.8 to 2.3 times, and 34 that were run with spin 0.2 to 1.9. In semimetals and other hosts with few carriers, 46 gave 0.1 to 3.3 times. That leaves out the cases that we call unresolved and ten whose guests lay in another place, and no larger amount was compared. The functionals share these errors, so their spread is no bound on them. This method narrowly passed its lab check on crystals. r²SCAN (or PBEsol, for three with moments) was off by a factor of 1.32 on average, where our limit for passing is 1.35, against the measured residual resistivities of 21 crystals with 2 to 26% of vacancies or solutes. It gave 0.6 to 1.3 times the measured value, but 3.5 times for one nitride whose perfect crystal is unstable. It put in the right order all ten pairs that differ only in amount, and whose measured values differ by over 20%. None had interstitials or exchanged atoms, and none was of NiAl, TiN, Ru, Mo, Rh or Ir."], "members": [{"member": "3.1 for each 100 of all its sites, which is 4% of its Al sites", "note": "Its moments began parallel, and its electrons' spins never flip. Unaligned moments or spin–orbit coupling could raise the value. r²SCAN tends to overestimate metals' moments.", "PBEsol": 76.9, "r²SCAN": 70.8, "LDA": 79.0}, {"member": "6.2 for each 100 of all its sites, which is 8% of its Al sites", "note": "Its moments began parallel, and its electrons' spins never flip. Unaligned moments or spin–orbit coupling could raise the value. r²SCAN tends to overestimate metals' moments.", "PBEsol": 139.0, "r²SCAN": 133.0, "LDA": 141.0}, {"member": "12.0 for each 100 of all its sites, which is 16% of its Al sites", "note": "Its moments began parallel, and its electrons' spins never flip. Unaligned moments or spin–orbit coupling could raise the value. r²SCAN tends to overestimate metals' moments. It rests on only 2 of the three cells.", "PBEsol": 176.0, "r²SCAN": 196.0, "LDA": 176.0}], "agreement": {"margin": 2.0, "all methods": {"on_each_member's_sign": {"agree": 3, "disagree": 0}, "on_each_pair's_order": {"agree": 3, "disagree": 0}}, "r²SCAN against PBEsol": {"on_each_member's_sign": {"agree": 3, "disagree": 0}, "on_each_pair's_order": {"agree": 3, "disagree": 0}, "mean_difference": 2.63, "mean_absolute_difference_as_percent_of_the_mean_size": 8.2, "mean_absolute_difference_in_changes_between_members_as_percent_of_their_mean_size": 26.3}, "LDA against PBEsol": {"on_each_member's_sign": {"agree": 3, "disagree": 0}, "on_each_pair's_order": {"agree": 3, "disagree": 0}, "mean_difference": 1.37, "mean_absolute_difference_as_percent_of_the_mean_size": 1.0, "mean_absolute_difference_in_changes_between_members_as_percent_of_their_mean_size": 2.1}}}]}